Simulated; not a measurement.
{"formula": "KEuMnO3", "space_group": "Cmcm", "property": "altermagnetism and spin splitting", "method": {"name": "r²SCAN+U (U = 1.7 eV on Mn)", "program": "dft", "known_error": "Its classing of a given order agreed with a second analysis for all 137 antiferromagnets in our tests, so it is as sure as the calculated order and structure."}, "notes": ["These values belong to the calculated collinear order, which may well not be the real one, and another order would have others.", "The remaining notes are on the crystal's structure and ground state.", "r²SCAN puts Eu's filled 4f levels too high, which narrows the gap of a compound of divalent Eu or closes it, and its volume can be 5% too small. It also binds trivalent Eu too weakly, by about 0.6 eV for each Eu atom beyond its usual error, in our test against measurement.", "Beside the open 4f shell of trivalent Ce, Eu or Yb, the gap in r²SCAN+U usually opens at the 4f levels, and was 4 to 8 times too narrow in our tests on five oxides.", "r²SCAN+U can choose the wrong magnetic order, or give one to a crystal that really has none."], "caution": "The crystal's structure or ground state is in some doubt; see the notes after the results.", "structure": {"cell": {"a": 3.613, "b": 12.027, "c": 9.764}, "sites": [["K", "4c", 0, 0.2684, 0.25], ["Eu", "4a", 0, 0, 0], ["Mn", "4c", 0, 0.54, 0.25], ["O", "4c", 0, 0.9549, 0.25], ["O", "8f", 0, 0.3908, 0.5703]], "relaxed_in": "r²SCAN+U (U = 1.7 eV on Mn)", "starting_structure": "a calculated one from the Open Quantum Materials Database"}, "values": {"is_altermagnet": false, "largest_spin_moment_within_a_sphere_μB": 6.09, "best_other_order_less_best_altermagnet_meV_per_magnetic_atom": -28}, "ground_state": {"method": "r²SCAN+U", "program": "dft", "energy_above_hull_meV_per_atom": 137, "magnetic_order": "antiferromagnetic"}, "notes_on_the_results": {"notes": ["In the calculated order, Mn spins are opposed in all of the Mn–Mn pairs at 3.61 Å and in all at 4.98 Å. In the calculated order, Eu spins are opposed in all of the Eu–Eu pairs at 3.61 Å and in none at 4.88 Å. The real crystal's pattern can be another.", "It isn't an altermagnet, since a translation takes one spin's atoms to the other's, which makes the two spins' bands the same at every k-point. Of the orders that were searched, the best altermagnet lies 28 meV per Eu or Mn atom higher. That compares the best order of each sort on the structure and k-points of the search's rougher runs, and so leaves out what each gains by relaxing.", "The remaining notes are on the crystal's structure and ground state.", "Its Eu has a moment of about 6 μB, which marks it as trivalent, or nearly so. The real trivalent ion has no moment in its ground state, since its orbital moment, which is left out here, cancels its spin. r²SCAN+U also puts its one empty majority-spin 4f level at or just above the Fermi level, which closes any real gap or makes it far too narrow.", "In its magnetic order, a distortion strains the crystal by up to 0.3% and shifts atoms by up to 0.03 Å, which is averaged out in the structure that is given."]}}